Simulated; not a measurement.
{"formula": "Mn3O4", "space_group": "I4_1/amd", "property": "thermal expansion", "method": {"name": "the quasi-harmonic approximation to first order (Grüneisen's relation), by finite displacements in r²SCAN+U", "program": "The DFT code for the forces and stresses, with our own scripts for the phonons and their sums", "known_error": "In our test of r²SCAN on 31 insulators without moments, mostly simple and all bonded in three dimensions, the mean coefficient near 300 K was typically 9% from the measured one, and nine in ten were within 20%, while the seven whose axes were compared, all uniaxial, were typically 1 × 10⁻⁶/K off along an axis and 4 at worst, which a crystal that expands more may exceed."}, "notes": ["The phonons are frozen waves at one special wavevector, in a supercell of 28 atoms, with the crystal pulled and pushed by up to 0.8%.", "The modes and the stiffness are kept as at 0 K, so above 300 K a real crystal's coefficient usually rises further than these do.", "The full quasi-harmonic approximation, which lets the crystal soften as it swells and here, as a simplification, takes each frequency as a straight line in the strain, tends to overshoot in insulators.", "The listed modes are at the volume of 0 K, and their Grüneisen parameters are for pressure from all sides. A single mode's is less sure than a group's, above all at a low frequency.", "Left out are defects, melting and other changes of phase, and any anharmonicity beyond the modes' shift with strain.", "The spins are held in their order of 0 K at every temperature, so the change of volume as that order is lost, as in Invar, is left out too, as is their heat capacity.", "Heat's excitation of an ion's low-lying d or f levels isn't calculated, so where such levels are unequally filled the axes can be far off.", "A mean coefficient is over the directions, and at one temperature unless a range is named. The bulk moduli are Reuss's bound. Those at 0 and 300 K are the static lattice's at those temperatures' volumes, so they have only the softening that comes from swelling. The modes are grouped by frequency, and their Grüneisen parameters are weighted by heat capacity. Those, the thermal pressures and any compliances are at the volume of 0 K with zero-point motion, and the mean coefficient is the thermal pressure over three times the modulus there.", "Wavevectors q are in the reciprocal axes of the conventional cell.", "The remaining notes are on the crystal's structure and ground state.", "In our tests on oxides, the gap in r²SCAN with a U missed measured ones by 0.5 eV on average, and was about as often too wide as too narrow.", "r²SCAN+U can choose the wrong magnetic order, or give one to a crystal that really has none."], "caution": "Some of these results are doubtful; see the notes after them.", "structure": {"origin_choice": 2, "cell": {"a": 5.78, "c": 9.478}, "sites": [["Mn", "4a", 0, 0.75, 0.125], ["Mn", "8d", 0, 0, 0.5], ["O", "16h", 0, 0.0277, 0.258]], "relaxed_in": "r²SCAN+U (U = 1.7 eV on Mn)", "starting_structure": "a measured one from the Crystallography Open Database"}, "values": {"mean_linear_expansion_at_300_K_1e-6_per_K": 7.1, "expansion_by_axis_at_300_K_1e-6_per_K": {"a": 1.9, "b": 1.9, "c": 17.5}, "thermal_pressure_by_axis_at_300_K_MPa_per_K": {"a": 2.5, "b": 2.5, "c": 3.2}, "compliances_at_0_K_per_TPa": {"S11 + S12": 4.54, "S13": -2.87, "S33": 9.77}, "mean_linear_expansion_by_temperature_1e-6_per_K": {"100 K": 2.5, "200 K": 5.6, "300 K": 7.1, "400 K": 7.8, "500 K": 8.2, "700 K": 8.6, "1000 K": 8.8, "1300 K": null}, "mean_linear_expansion_from_300_to_1000_K_1e-6_per_K": 8.4, "fully_quasi_harmonic_expansion_at_300_K_1e-6_per_K": 7.4, "mean_gruneisen_parameter_at_300_K": 1.02, "mean_frequency_by_third_of_the_modes_cm-1": {"lowest": 161, "middle": 341, "highest": 554}, "gruneisen_parameter_by_third_of_the_modes": {"lowest": 1.1, "middle": 1.1, "highest": 0.9}, "part_of_mean_expansion_by_third_of_the_modes_1e-6_per_K": {"lowest": 3.0, "middle": 2.6, "highest": 1.5}, "thermal_pressure_at_300_K_MPa_per_K": 2.9, "zero_point_swelling_percent_of_volume": 0.67, "volume_at_300_K_Å3_per_atom": 11.43, "density_at_300_K_g_per_cm3": 4.75, "static_bulk_modulus_GPa": 140, "bulk_modulus_at_0_K_GPa": 136, "bulk_modulus_at_300_K_GPa": 133, "heat_capacity_at_constant_pressure_at_300_K_J_per_K_mol_atoms": 19.5, "specific_heat_at_300_K_J_per_g_K": 0.595, "calculated_wavevectors": [{"at": "q = (1/2, 0, 1/2)", "modes_as_cm-1_and_gruneisen_parameter": [[81, -1.0], [83, -0.4], [115, -0.2], [125, 1.1], [131, 0.1], [142, 2.5], [170, 1.29], [180, 1.18], [184, 1.64], [200, 1.78], [202, 2.48], [207, 1.95], [212, 1.87], [222, 0.88], [267, 0.36], [269, 0.42], [276, 0.87], [295, 1.52], [302, 1.97], [328, 1.82], [338, 1.78], [345, 1.56], [356, 1.03], [370, -0.11], [385, 1.27], [386, 1.23], [424, 0.68], [429, 0.68], [434, 0.57], [478, 0.96], [494, 0.89], [501, 1.13], [537, 1.09], [540, 1.1], [548, 0.64], [564, 0.89], [573, 0.8], [577, 0.73], [599, 0.93], [616, 0.9], [630, 0.74], [664, 0.7]]}]}, "measured": ["The measured bulk modulus is 132.6 GPa, with its pressure derivative fixed at 4, by x-ray diffraction under pressure (Darul et al., Journal of Physical Chemistry C, 2013).", "The measured heat capacity is 20.29 J/(K·mol of atoms), at 298 K (assessed by Robie and Hemingway, U.S. Geological Survey Bulletin 2131, 1995).", "A measured heat capacity also includes any share of the spins.", "Measured: bulk modulus 137 GPa (hausmannite, powder, isothermal, K' assumed 4, diamond anvil cell XRD).", "Measured: density 4.873 g/cm³ (hausmannite, 298 K, X-ray cell volume).", "Measured: density 4.86 g/cm³ (298 K).", "Measured: heat capacity 139.5 J/(mol K) (295.3 K).", "Measured: heat capacity 139.7 J/(mol K) (298.15 K, evaluated table of thermochemical data).", "Measured: heat capacity 140.5 J/(mol K), or 20.07 J/(K·mol of atoms) (hausmannite, 298 K).", "Measured: linear thermal expansion coefficient 8.8 10⁻⁶/K (298 to 1073 K).", "Measured: volume 11.21 Å³/atom (diffraction).", "Measured: volume 11.22 Å³/atom (diffraction)."], "ground_state": {"method": "r²SCAN+U", "program": "dft", "energy_above_hull_meV_per_atom": 0, "magnetic_order": "antiferromagnetic"}, "notes_on_the_results": {"notes": ["As a check, another set that samples the zone more coarsely (one special wavevector, in a supercell of 28 atoms) gives a mean coefficient of 7.4 × 10⁻⁶/K and a mean Grüneisen parameter of 1.08, both at 300 K. Along an axis the two sets' coefficients differ by up to 0.6 × 10⁻⁶/K. Both sets were chosen by the learned potential PET-OMat, which gives 6.2 × 10⁻⁶/K for the mean coefficient at 300 K, on a structure that the potential relaxed and DFT didn't.", "By 1300 K its length along an axis has changed by over 1.7%, beyond which this first-order theory isn't trusted. At face value, and if the crystal stays solid, its mean coefficient is 8.9 × 10⁻⁶/K at 1300 K, which isn't counted as a result.", "In the coarser set of wavevectors, the Grüneisen parameters of the groups of modes differ by up to 0.11, and their mean frequencies by up to 7%.", "Modes with a negative Grüneisen parameter cancel 4% of what the rest adds to the mean coefficient. In the coarser set that share is 1%.", "In DFT the crystal has no imaginary mode at the wavevectors that were calculated for these numbers, near the volume that zero-point motion gives it. It is stable throughout the zone in the learned potential PET-OMat, on a structure that the potential relaxed and DFT didn't.", "A separate calculation of its harmonic spectrum, by frozen waves, found no imaginary mode at its own wavevectors.", "The remaining notes are on the crystal's structure and ground state.", "In its magnetic order, a distortion strains the crystal by up to 0.5% and shifts atoms by up to 0.02 Å, which is averaged out in the structure that is given."]}, "run_times": {"this_property": ["The learned potential PET-OMat, relaxation, and quasi-harmonic phonons in supercells (14-atom unit cell): 2.8 min on 4 vCPUs (AMD EPYC).", "r²SCAN+U single point, 242 runs (spin-polarised): from 9 s (14 atoms, 144 k-points) to 2.9 min (28 atoms, 90 k-points) on 16 vCPUs, summing to 5.1 h.", "Together these used 82 vCPU-hours."]}}